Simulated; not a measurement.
{"formula": "Zr4ZnIn", "space_group": "C2/m", "property": "relaxed structure and formation energy", "method": {"name": "r²SCAN", "program": "dft", "known_error": "On alloys and other crystals with few anions or none in our tests, it missed measured formation enthalpies by 0.05 eV per atom and volumes by 1.5% on average. Its competing phases and elements may have used any of our builds. Put on one zero, their energies agreed within 0.13 meV per atom in nine of ten, but about one magnetic run in fifty ended in another state."}, "notes": ["DFT took every step of the relaxation. No distortion of lower symmetry was looked for, except any that an order of spins or orbitals brings, so the crystal may be unstable against one.", "The hull is built from a list of measured and predicted phases of these elements, in the same method. Most of those were relaxed by a learned potential and then loosely by DFT, which in a few left the potential's cell as it was.", "In our tests the cohesive energies of 22 transition metals missed by 0.4 eV per atom on average, and a compound carries its elements' errors in proportion.", "The states at the Fermi level are averaged over about 0.1 eV.", "A label such as Zr1 counts that element's sites, in the structure's order.", "The formation energy is relative to ω-Zr (lower in r²SCAN than its usual form), hcp Zn and tetragonal In.", "Our list of phases has no other structure of this formula, so none was compared."], "caution": "Some of these results are doubtful; see the notes after them.", "structure": {"cell": {"a": 10.616, "b": 3.848, "c": 6.614, "beta": 108.06}, "sites": [["Zr", "4i", 0.3368, 0, 0.6793], ["Zr", "4i", 0.3428, 0, 0.1591], ["Zn", "2a", 0, 0, 0], ["In", "2c", 0, 0, 0.5]], "relaxed_in": "r²SCAN", "before_relaxation": {"source": "a calculated one from the Alexandria database", "space_group": "C2/m", "cell": {"a": 10.537, "b": 3.921, "c": 6.589, "beta": 108.12}, "sites": [["Zr", "4i", 0.3358, 0, 0.6785], ["Zr", "4i", 0.342, 0, 0.1588], ["Zn", "2a", 0, 0, 0], ["In", "2c", 0, 0, 0.5]]}}, "values": {"formation_energy_eV_per_atom": -0.221, "energy_above_hull_meV_per_atom": 86, "cohesive_energy_eV_per_atom": 4.66, "band_gap_eV": 0.0, "states_at_fermi_level_per_eV_per_atom": 0.73, "unenhanced_sommerfeld_coefficient_mJ_per_K2_per_mol_of_atoms": 1.73, "density_g_per_cm3": 7.05, "volume_Å3_per_atom": 21.41, "magnetic_order": "none", "dimensions_of_bonding": 3, "is_polar": false, "nearest_neighbours_Å": {"Zr–Zn": 2.95, "Zr–In": 3.04}, "neighbours": {"Zr1": "2 Zn at 2.99 Å, 3 In (2 at 3.06 and 1 at 3.40 Å) and 7 Zr at 3.12 to 3.46 Å", "Zr2": "3 Zn (2 at 2.95 and 1 at 3.46 Å), 2 In at 3.04 Å and 7 Zr at 3.07 to 3.46 Å", "Zn": "10 Zr (4 at 2.95, 4 at 2.99 and 2 at 3.46 Å) and 2 In at 3.31 Å", "In": "10 Zr (4 at 3.04, 4 at 3.06 and 2 at 3.40 Å) and 2 Zn at 3.31 Å"}, "shortest_distances_of_other_pairs_Å": {"Zn–Zn": 3.85, "In–In": 3.85}, "lowest_mixture_of_other_formulas": [{"formula": "Zr3In", "space_group": "Pm-3m", "share_of_atoms": 0.667, "formation_energy_eV_per_atom": -0.298, "structure_is_from": "the Materials Project"}, {"formula": "ZrZn", "space_group": "Pm-3m", "share_of_atoms": 0.333, "formation_energy_eV_per_atom": -0.322, "structure_is_from": "the Materials Project"}], "energy_above_that_mixture_meV_per_atom": 86, "lower_form_from_a_second_start": {"space_group": "C2/m", "cell": {"a": 11.618, "b": 3.416, "c": 6.871, "beta": 106.96}, "sites": [["Zr", "4i", 0.3342, 0, 0.6803], ["Zr", "4i", 0.3439, 0, 0.1552], ["Zn", "2a", 0, 0, 0], ["In", "2c", 0, 0, 0.5]]}}, "notes_on_the_results": {"notes": ["Started from a learned potential's guess instead, DFT relaxes the crystal into another form, with space group C2/m and 21.74 Å³ per atom, which is 20 meV per atom lower, and which the energy above the hull doesn't count.", "Neighbours in that form: Zr1 has 2 Zn at 3.00 Å, 2 In at 3.09 Å and 9 Zr at 3.14 to 3.64 Å. Zr2 has 2 Zn at 2.91 Å, 2 In at 3.05 Å and 9 Zr at 3.08 to 3.64 Å. Zn has 8 Zr (4 at 2.91 and 4 at 3.00 Å), 2 Zn at 3.42 Å and 2 In at 3.44 Å. In has 8 Zr (4 at 3.05 and 4 at 3.09 Å), 2 In at 3.42 Å and 2 Zn at 3.44 Å.", "The other values and the later notes are of the crystal, and not of that form.", "No lower state came from starting with parallel or opposed spins."]}, "run_times": {"relaxation_and_ground_state": ["The learned potential PET-MAD, first guess at the structure, which DFT may not use (6 atoms): 15 s on 4 vCPUs (AMD EPYC).", "r²SCAN single point, 14 runs (6 atoms): from 11 s (240 k-points, light settings) to 54 s (240 k-points, spin-polarised, light settings) on 4 vCPUs (Intel Xeon), summing to 5.6 min.", "r²SCAN single point, 3 runs: from 9 s (6 atoms, 800 k-points) to 12 s (12 atoms, 144 k-points, spin-polarised, light settings) on 16 vCPUs (Intel Xeon), summing to 31 s.", "r²SCAN relaxation, 2 runs (6 atoms, 288 k-points, 5 steps): 11 to 15 s each on 16 vCPUs (Intel Xeon).", "r²SCAN relaxation (6 atoms, 120 k-points, 5 steps): 16 s on 4 vCPUs (Intel Xeon).", "r²SCAN single point with band energies (6 atoms, 400 k-points, bands at 533 k-points): 13 s on 16 vCPUs (Intel Xeon).", "Together these used 43 vCPU-minutes."]}}